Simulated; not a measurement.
{"formula": "LiReCl6", "space_group": "C2/m", "property": "Bader charges", "method": {"name": "r²SCAN+rVV10, with Bader's analysis of the density", "program": "our DFT code", "known_error": "In our tests on over 100 crystals, our DFT code's and VASP's mean charges of an element differed by 0.01 e in the median, and by about 0.3 e at most, in perchlorates, where our DFT code's match a calculation with all the electrons."}, "notes": ["Sites are numbered by element in the order of the structure's list, and are given only where an element's atoms differ by 0.05 e or more.", "A Bader charge is not an oxidation state: in a salt it's usually smaller, and in an alloy it also counts how the atoms share the space.", "Our own script averages the atoms' charges, and gives any maximum of the density on a bond between two like atoms of a non-metal or metalloid to those atoms.", "The values leave out spin–orbit coupling.", "The remaining notes are on the crystal's structure and ground state.", "The ground state's two gaps alone don't show whether spin–orbit coupling has inverted the bands.", "Without a U, the gap in r²SCAN+rVV10 of a compound with moments on an open d shell can be several times too narrow.", "The magnetic orders were compared without spin–orbit coupling, which is strong on Re, and can change which is lowest.", "r²SCAN+rVV10 can choose the wrong magnetic order, or give one to a crystal that really has none."], "structure": {"cell": {"a": 6.04, "b": 10.469, "c": 6.025, "beta": 90.42}, "sites": [["Li", "2a", 0, 0, 0], ["Re", "2c", 0, 0, 0.5], ["Cl", "4i", 0.3071, 0, 0.2637], ["Cl", "8j", 0.1611, 0.1547, 0.7208]], "relaxed_in": "r²SCAN+rVV10", "starting_structure": "a calculated one from the Alexandria database"}, "values": {"mean_charges_e": {"Li": 0.9, "Re": 1.97, "Cl": -0.48}, "charges_of_unlike_sites_e": {"Cl1": -0.52, "Cl2": -0.46}, "mean_basin_volumes_Å3": {"Li": 3.4, "Re": 12.3, "Cl": 28.9}}, "ground_state": {"method": "r²SCAN+rVV10", "program": "our DFT code", "energy_above_hull_meV_per_atom": 27, "magnetic_order": "antiferromagnetic"}, "run_times": {"this_property": ["Our DFT code, r²SCAN+rVV10 single point with Bader charges (16 atoms, 256 k-points, spin-polarised): 39 s on 16 vCPUs (Intel Xeon)."]}}